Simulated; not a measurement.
{"reaction": "[Mg(tBu)2]2 → 2 Mg(tBu)2", "what": "Splitting the dimer of bis(tert-butyl)magnesium, in the gas", "ligands": {"tBu": "tert-butyl"}, "about": "Each species is calculated as one uncharged molecule in vacuum, in its lowest form found, whatever its form in a real solid, liquid or vapour. Molecules are chosen to fill series, and some have never been made.", "series": ["Splitting the dimer of MgZ2, in the gas"], "method": {"program": "The DFT code, in Gaussian basis sets, with all electrons and scalar relativity (X2C).", "structures": "Shapes, conformers and spins were searched with the learned potential OrbMol-v2. The lowest few of each spin were then relaxed in PBE0-D3(BJ), which also gave the harmonic vibrations. That used x2c-TZVPPall on C and H, and the energies' basis on other atoms.", "energies": "Single points on those structures, each with a search for lower electronic states, in x2c-TZVPPall (quadruple zeta from K on) with added diffuse functions, and with no counterpoise correction. Open shells are unrestricted, and so is a singlet where that lowers it. Each species has the spin that is lowest in ωB97M-V, which is the main method. ωB97M(2) is a double hybrid.", "thermal_terms": "An ideal gas at 1 bar, of rigid rotors with PBE0-D3(BJ)'s unscaled harmonic vibrations. The entropy of modes under about 100 cm⁻¹ is damped by Grimme's formula. Only one conformer counts, so entropies and free energies of floppy molecules are rough. All the methods share these terms, and the spin–orbit shift.", "charges_and_bond_orders": "Intrinsic charges and spin populations come from the DFT code's own form of intrinsic atomic orbitals, and bond orders are Wiberg–Mayer indices in similar orbitals.", "spin_orbit_coupling": "Only degenerate radicals' first-order lowering is counted, from their PBE0 orbitals, or for a free atom from the DFT code's built-in PBE atom."}, "check_against_measurements": "This reaction counts as unchecked, as the check had too few cases like it. On 20 measured enthalpies of splitting dimers (halides of Li, Na, K, Al, Ga, In, Sn and Fe, and Al2Me6), ωB97M-V is off by a mean of 5 kJ/mol (3.1%), and passes the marks that were set beforehand.", "check_of_the_search": "Of 139 random reactions that were searched again, with 2.5 times the effort and other random starts, 0 of 263 species and 2 of 32 saddles came out over 4 kJ/mol lower. The largest fall in a barrier was 41 kJ/mol (13%). The reaction enthalpies moved by a mean of 0.1 kJ/mol (0.04%). That leaves out 1 whose repeat hadn't ended.", "products_less_reactants": {"enthalpy_at_298_K_kJ_per_mol": {"ωB97M-V": 115.9, "PBE0-D3(BJ)": 125.2, "r²SCAN-D4": 130.7, "ωB97M(2)": 107.3}, "agreement": "The 4 values agree on its sign. They span 23 kJ/mol, or 20% of ωB97M-V's.", "its_parts_kJ_per_mol": {"ωB97M-V electronic energy": 120.7, "spin–orbit shift": 0.0, "PBE0-D3(BJ) zero-point energy": -5.6, "heating to 298 K": 0.7}, "PBE0-D3(BJ)_entropy_at_298_K_J_per_mol_K": 207, "ωB97M-V_Gibbs_energy_at_1_bar_kJ_per_mol": {"298 K": 54, "500 K": 12, "700 K": -29}, "D3(BJ)_dispersion's_part_of_PBE0's_value_kJ_per_mol": 53.8}, "ceilings_on_the_rate": {"method": "A rough ceiling, as no path was searched: the equilibrium constant, times the rate at which the two products would rejoin if every collision of hard spheres 5 Å across did so, and at most kT/h. A barrier to rejoining, a change of spin or the need to line up makes the real rate lower, perhaps by powers of ten. It's the forward rate alone, in the high-pressure limit, so a small molecule at a reactor's pressure can be far slower, and a surface far faster. The rates aren't checked against measurements, and an error of 10 kJ/mol changes one 8-fold at 300 °C. The methods share their entropies, whose error can be tenfold too, and isn't in the spread.", "200 °C": {"log10_of_the_rate_per_s": {"ωB97M-V": 7.4, "PBE0-D3(BJ)": 6.4, "r²SCAN-D4": 5.8, "ωB97M(2)": 8.4}, "spread_across_methods_in_powers_of_ten": 2.6, "in_ωB97M-V": {"set_by": "the products' parting", "ΔH_kJ_per_mol": 113, "log10_of_the_prefactor_of_exp(−ΔH/RT)_per_s": 19.9}}, "300 °C": {"log10_of_the_rate_per_s": {"ωB97M-V": 9.6, "PBE0-D3(BJ)": 8.8, "r²SCAN-D4": 8.3, "ωB97M(2)": 10.4}, "spread_across_methods_in_powers_of_ten": 2.1, "in_ωB97M-V": {"set_by": "the products' parting", "ΔH_kJ_per_mol": 112, "log10_of_the_prefactor_of_exp(−ΔH/RT)_per_s": 19.8}}, "400 °C": {"log10_of_the_rate_per_s": {"ωB97M-V": 11.1, "PBE0-D3(BJ)": 10.4, "r²SCAN-D4": 10.0, "ωB97M(2)": 11.8}, "spread_across_methods_in_powers_of_ten": 1.8, "in_ωB97M-V": {"set_by": "the products' parting", "ΔH_kJ_per_mol": 110, "log10_of_the_prefactor_of_exp(−ΔH/RT)_per_s": 19.7}}}, "species": [{"species": "[Mg(tBu)2]2", "name": "bis(tert-butyl)magnesium dimer", "formula": "C16H36Mg2", "spin": "singlet", "starts_relaxed": {"by the learned potential": 72, "by DFT, until clearly higher": 3}, "in_PBE0-D3(BJ)": {"bonds_to_the_centre": [{"ligand": "tBu", "count": 2, "distances_Å": {"Mg–C": 2.123}, "bond_order": 0.44, "relaxed_force_constant_N_per_m": 143, "ligand's_intrinsic_charge_e": -0.68}, {"ligand": "tBu", "count": 2, "binds": "bridging", "distances_Å": {"Mg–C": [2.287, 2.287]}, "sum_of_those_bonds'_orders": 0.34, "ligand's_intrinsic_charge_e": -0.77}], "angles_degrees": {"C–Mg–C": [102, 127]}, "distance_between_the_centres_Å": 2.621, "bond_order_between_the_centres": 0.04, "centre's_charge_e": {"intrinsic": 1.44, "Bader": 1.62}, "dipole_moment_D": 4.45, "highest_filled_level_eV": -5.52, "orbital_gap_eV": 4.95, "zero_point_energy_kJ_per_mol": 1258.6, "entropy_at_298_K_J_per_mol_K": 728, "strongest_harmonic_infrared_bands_[cm⁻¹,km/mol]": [[2947, 686], [2964, 348], [3014, 139], [3039, 253], [3077, 207]], "atoms_Å": "Mg 0.000 0.000 0.000; C -0.767 1.070 2.762; C 0.199 0.088 2.112; C 1.625 0.576 2.360; C 0.031 -1.269 2.783; H -1.812 0.761 2.653; H -0.574 1.156 3.845; H -0.680 2.081 2.349; H 1.836 0.657 3.441; H 2.379 -0.103 1.946; H 1.810 1.567 1.931; H 0.230 -1.202 3.866; H -0.985 -1.664 2.675; H 0.719 -2.023 2.387; C -0.452 1.926 -2.956; C -0.335 1.748 -1.435; C 0.181 3.048 -0.830; C -1.763 1.501 -0.928; H -0.865 1.041 -3.458; H 0.499 2.185 -3.446; H -1.129 2.758 -3.203; H -0.477 3.896 -1.078; H 0.242 2.997 0.261; H 1.181 3.301 -1.193; H -1.837 1.426 0.168; H -2.220 0.602 -1.362; H -2.425 2.338 -1.196; Mg 1.399 0.450 -2.171; C -0.495 -2.276 -0.889; C 0.793 -1.620 -1.407; C 0.806 -1.856 -2.924; C 1.988 -2.336 -0.790; H -0.599 -2.245 0.207; H -1.402 -1.842 -1.329; H -0.519 -3.347 -1.141; H 1.720 -1.495 -3.421; H 0.769 -2.931 -3.155; H -0.057 -1.407 -3.433; H 2.006 -2.242 0.299; H 1.975 -3.413 -1.021; H 2.938 -1.940 -1.159; C 4.085 1.348 -1.453; C 3.335 1.091 -2.759; C 4.096 0.037 -3.553; C 3.315 2.383 -3.566; H 5.117 1.690 -1.647; H 4.166 0.449 -0.832; H 3.610 2.124 -0.842; H 5.127 0.368 -3.763; H 3.630 -0.171 -4.522; H 4.178 -0.915 -3.019; H 2.821 2.261 -4.536; H 4.341 2.733 -3.776; H 2.809 3.200 -3.042"}}, {"species": "Mg(tBu)2", "name": "bis(tert-butyl)magnesium", "formula": "C8H18Mg", "spin": "singlet", "starts_relaxed": {"by the learned potential": 32, "by DFT, until clearly higher": 1}, "in_PBE0-D3(BJ)": {"bonds_to_the_centre": [{"ligand": "tBu", "count": 2, "distances_Å": {"Mg–C": 2.13}, "bond_order": 0.45, "relaxed_force_constant_N_per_m": 134, "ligand's_intrinsic_charge_e": -0.66}], "angles_degrees": {"C–Mg–C": [180]}, "centre's_charge_e": {"intrinsic": 1.33, "Bader": 1.5}, "dipole_moment_D": 0.01, "highest_filled_level_eV": -5.45, "orbital_gap_eV": 4.63, "zero_point_energy_kJ_per_mol": 626.5, "entropy_at_298_K_J_per_mol_K": 467, "strongest_harmonic_infrared_bands_[cm⁻¹,km/mol]": [[219, 59], [1495, 54], [2950, 644], [3045, 174], [3083, 197]], "atoms_Å": "Mg 0.000 0.000 0.000; C -1.573 -1.868 1.771; C -1.808 -0.604 0.950; C -2.314 0.495 1.878; C -2.881 -0.894 -0.095; H -1.237 -2.710 1.159; H -0.833 -1.721 2.564; H -2.506 -2.190 2.265; H -1.603 0.731 2.675; H -2.534 1.425 1.346; H -3.251 0.185 2.373; H -3.123 -0.016 -0.703; H -2.595 -1.699 -0.779; H -3.820 -1.210 0.389; C 1.565 1.805 -1.848; C 1.810 0.595 -0.952; C 2.858 0.966 0.093; C 2.355 -0.544 -1.807; H 2.500 2.117 -2.344; H 1.202 2.674 -1.290; H 0.842 1.598 -2.643; H 3.800 1.274 -0.393; H 2.544 1.803 0.724; H 3.106 0.129 0.754; H 2.584 -1.438 -1.219; H 1.663 -0.840 -2.601; H 3.294 -0.243 -2.303"}}], "notes_on_the_results": {"remarks": ["The dimer is bridged by 2 tBu."]}, "run_times": ["search over shapes, conformers and spins, with the learned potential OrbMol-v2, 2 runs (27 to 54 atoms): 131 to 523 s each on 4 vCPUs (AMD EPYC, Intel Xeon).", "PBE0-D3(BJ) relaxations and vibrations, in the DFT code (54 atoms): 677 s on 32 vCPUs (AMD EPYC).", "single points in four functionals, with PBE0's charges and bond orders, in the DFT code (54 atoms): 367 s on 32 vCPUs (AMD EPYC).", "PBE0-D3(BJ) relaxations and vibrations, in the DFT code (27 atoms): 456 s on 8 vCPUs (Intel Xeon).", "single points in four functionals, with PBE0's charges and bond orders, in the DFT code (27 atoms): 169 s on 8 vCPUs (AMD EPYC)."]}